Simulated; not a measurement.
{"title": "H₂O breaking the last Si–O back bond of (*O)SiF₃, on α-quartz SiO₂(0001) with 9.7 F per nm² (after 1 HF)", "sort": "cleavage of the last back bond", "process": "chemical etching, by neutral molecules or atoms in a vacuum, with no ions, light or solvent", "equation": "(*O)SiF₃ + H₂O(g) → *OH + SiF₃(OH)(g)", "notation": "A star marks an atom that is bound to the rest of the solid, a dot a dangling bond, and (g) one molecule or atom in the gas.", "surface": "α-quartz SiO₂(0001) with 9.7 F per nm². The surface had already been through (*O)₂SiF₂ + HF(g) → (*O)SiF₃ + *OH. Each earlier step gave the lowest such product that a search found, whatever its barrier.", "molecules": ["H₂O, water"], "series": [{"series": "A molecule breaks one of a surface atom's bonds (the proton's relay: none; the surface: α-quartz SiO₂(0001) with 9.7 F per nm²; the site: 1; the bond: to *O (a back bond); the atom's end groups: F₃; the atom's bonds to the solid: 1; the earlier steps: 1 × HF)", "what_changes": "the etchant", "here": "H₂O"}, {"series": "A molecule breaks one of a surface atom's bonds (the etchant: H₂O; the proton's relay: none; the atom's end groups: F₃; the atom's bonds to the solid: 1; the earlier steps: 1 × HF; the kind of bond: one to the solid)", "what_changes": "the surface and its site", "here": "α-quartz SiO₂(0001) with 9.7 F per nm²; site 1; (*O)SiF₃; bond to *O (a back bond)"}, {"series": "A molecule breaks one of a surface atom's bonds (the etchant: H₂O; the proton's relay: none; the surface: α-quartz SiO₂(0001) with 9.7 F per nm²; the site: 1; the atom's end groups at first: F₂; the kind of bond: one to the solid; the earlier steps' gas: HF)", "what_changes": "the number of earlier steps on that atom", "here": "1, (*O)SiF₃, bond to *O (a back bond)"}], "method": {"slab": "The slab was cut from the bulk crystal, with five planes of Si. Its lowest layers are held at the bulk's places, and their cut bonds are capped with OH. Its top was annealed with the learned potential PET-MAD-S 1.6, and r²SCAN+rVV10 then chose among several forms. For this record DFT relaxed all but the 56 held atoms of the slab's 135 (Si₃₅H₁₅O₇₀F₁₅), in a periodic cell of 12.88 by 12.88 Å at 120° (1.44 nm²) that is 25 Å high. The cell's sides and the held atoms' places were set beforehand, with our DFT code, another plane-wave PAW code.", "dft": "Plane-wave PAW DFT in VASP 6.6.1, with a cutoff of 500 eV, the Γ point alone, Gaussian smearing of 0.01 eV and a dipole correction. Each gas is one molecule in a box, at the same cutoff. The PAW datasets are VASP's F_GW_new, H_GW, O_GW_new and Si, whose projectors are applied in real space on slabs. Structures were converged on r²SCAN+rVV10's own forces, to 0.03 eV/Å unless a doubt says otherwise, by our optimiser, in which a learned potential only chooses the next point. Each energy is then a single point from a fresh start, with its total moment held at a whole number. Where a closed shell on a slab had orbitals that polarise easily, or a narrow gap, a start with opposed moments was tried too, and a triplet if that won, if the gap was narrow or, in r²SCAN+rVV10, if one atom had filled and empty levels close together. A molecule with a small gap was tried at other total moments. Other methods began from r²SCAN+rVV10's moments, and on a slab kept an open shell's total. The lowest state is given, and that search can miss a lower one. The values in HSE06-D3(BJ), rev-vdW-DF2 and RPBE are such single points on r²SCAN+rVV10's structures, and not those methods' own minima or saddles. RPBE has no dispersion term, so can put a state that dispersion binds, as it does a large adsorbed molecule, far too high. Short launches in RPBE start each run, seed its spins, and print the charges of r²SCAN+rVV10's orbitals, which they then hold still. Their energies and forces, of which VASP can warn, aren't used. HSE06's exact exchange is on VASP's coarser grid (PRECFOCK = Fast), which by an estimate puts about 1% of such cases off by 0.02 to 0.05 eV, or over 10% of a small value.", "search": "Paths were searched with the potential PET-MAD (PET-MAD-S 1.6, learned from r²SCAN without spin), with D3(BJ) added. From 1 choice of reacting atoms it relaxed 101 poses with the bonds half made, tried to climb from 7 of them to saddles, and drove the bonds from 10 other starts, and found 12 paths, repeats included. 5 of the lowest paths were then tried in DFT. The record gives one that runs downhill from the gas if there is one, and otherwise the lowest, preferring those without side reactions. Each saddle has a negative curvature in DFT, and was followed down on both sides. A lower path, or another reaction altogether, may exist. Any barrier between the gas and the path's start wasn't searched for in DFT. Beside those counts, a second search from 26 new starts, with another learned potential, offered DFT two further paths. The lowest product was also sought by a second search, from new starts.", "clusters": "A value “on a cluster” is the slab's in HSE06-D3(BJ), plus the named method's less HSE06-D3(BJ)'s on H5F3O2Si2, which is cut from each structure around the reacting atoms, with H on its 3 cut bonds. A gas is its own cluster. Those runs are PySCF's, all-electron and scalar-relativistic (X2C), with density fitting and no counterpoise correction. The functionals are in x2c-TZVPPall with added diffuse functions, and the VV10 and rVV10 terms are evaluated on densities that were converged without them. CCSD(T) is on restricted Hartree–Fock orbitals in x2c-TZVPPall, with a frozen core, and without the empty natural orbitals that MP2 and HSE06 hardly fill. MP2 adds those orbitals and the step to x2c-QZVPPall with diffuse functions, without extrapolating. Whatever the cluster leaves out, such as most of a molecule's binding by dispersion, stays the hybrid's. As a test of the cut, the change from r²SCAN+rVV10 to HSE06-D3(BJ) in the barrier differs by 0.05 eV between cluster and slab, or 5% of that value. In six steps of deposition, ωB97M-V's values on a cluster lay a mean 0.07 eV (6%) from its values on the whole slab in our DFT code, mostly binding more, and 0.19 eV (25%) for one adsorption.", "zero_point_terms": "They are harmonic, from the vibrations of 9 atoms at and around the reacting bonds, with all the others held. DFT's are from central differences of 0.03 Å, which soften the turning of an X–H, so that a free H₂'s or HF's reads up to about 200i cm⁻¹. "}, "known_errors": ["Where 17 saddles from the same search were set against experiments, mostly for small molecules on silicon and metals, r²SCAN+rVV10's energy from the gas was off by 0.38 eV on average (70% of their mean size), and too low in 16. Against seven measured activation energies of eliminations from silanes, halodisilanes and germanes in the gas, r²SCAN+rVV10 with zero-point terms was off by 0.18 eV on average (8%), and missed our mark on the changes between like reactions (0.28 eV off, or about 100% of their mean size). On those molecules ωB97M-V (7%) and CCSD(T) (5%) met our marks. The highest step of one atom's removal didn't predict the measured activation energies of eight whole etches of Si and SiO₂, and missed our mark. Three of those, all by halogens or their atoms, had a stage for which no path to a stable product was found, and the other five were off by 0.8 eV on average (about 80%). These checks, and any counts of repeated searches, are from calculations in our DFT code, another code. The quickest 26 of 28 steps that were searched afresh in both codes had the same sort of outcome, though in one a search found only a part of the path. Their r²SCAN+rVV10 barriers and other energies differed by a mean 0.018 eV (under 2%), and by at most 0.05 eV but for two reaction energies (0.13 and 0.28 eV), whose searches probably found different products. The other 2 weren't compared.", "In a random 44 steps with a whole barrier, a harder search from another seed moved that by a mean 0.04 eV (3%), and lowered no highest saddle by over 0.05 eV, but in two it found only a barrier 0.3 or 0.5 eV (5 or 48%) higher. Of eight with a partial or stray path, it lowered one by 1.05 eV (75% of those barriers' mean). Of 11 with no barrier, it gave a saddle in one. ", "Energies are electronic ones, extrapolated to no smearing, with no zero-point, thermal or entropy terms and no spin–orbit coupling. They hold for this slab and coverage, and the slab's size wasn't varied for this case.", "A surface that earlier steps prepared may not be in its lowest form. "], "reacting_bonds": {"mechanism_searched": "The reacting Si atom gains OH, and the O atom from which it parts gains H.", "site_and_mechanism": "directly", "bonds_to_form": ["Si85–O136", "O78–H137"], "bonds_to_break": ["O136–H137", "Si85–O78"]}, "outcome": "One saddle was found on the path.", "values": [{"quantity": "barrier", "definition": "The energy of the saddle less that of the adsorbed complex. The path itself starts 0.24 eV above the latter, and no barrier between those two was calculated.", "eV": {"r²SCAN+rVV10": 1.11, "CCSD(T) on a cluster": 1.35, "HSE06-D3(BJ)": 1.17, "rev-vdW-DF2": 1.05, "RPBE": 1.37, "ωB97M-V on a cluster": 1.21}, "agreement": "The slab's 3 methods with dispersion span 0.12 eV, or 11% of r²SCAN+rVV10's value.", "zero_point_term_to_add_eV": {"r²SCAN+rVV10": -0.06}}, {"quantity": "saddle's energy from the gas", "definition": "The energy of the saddle less that of the reactants apart. It's negative where the saddle lies below the gas's level.", "eV": {"r²SCAN+rVV10": 0.76, "CCSD(T) on a cluster": 1.07, "HSE06-D3(BJ)": 0.89, "rev-vdW-DF2": 0.77, "RPBE": 1.38, "ωB97M-V on a cluster": 0.93}, "agreement": "The slab's 3 methods with dispersion agree on the sign, and span 0.13 eV, or 17% of r²SCAN+rVV10's value. RPBE, without dispersion, has the same sign as r²SCAN+rVV10.", "zero_point_term_to_add_eV": {"r²SCAN+rVV10": 0.01}}, {"quantity": "reverse barrier", "definition": "The energy of the saddle less that of the path's end.", "eV": {"r²SCAN+rVV10": 1.09, "CCSD(T) on a cluster": 1.34, "HSE06-D3(BJ)": 1.19, "rev-vdW-DF2": 1.11, "RPBE": 1.6, "ωB97M-V on a cluster": 1.25}, "agreement": "The slab's 3 methods with dispersion span 0.10 eV, or 9% of r²SCAN+rVV10's value.", "zero_point_term_to_add_eV": {"r²SCAN+rVV10": -0.07}}, {"quantity": "adsorption energy", "definition": "The energy of the adsorbed complex less that of the reactants apart. It's negative where the gas binds, before it reacts. Only places near the reacting sites were searched.", "eV": {"r²SCAN+rVV10": -0.35, "CCSD(T) on a cluster": -0.27, "HSE06-D3(BJ)": -0.28, "rev-vdW-DF2": -0.28, "RPBE": 0.01, "ωB97M-V on a cluster": -0.28}, "agreement": "The slab's 3 methods with dispersion agree on the sign, and span 0.07 eV, or 20% of r²SCAN+rVV10's value.", "zero_point_term_to_add_eV": {"r²SCAN+rVV10": 0.07}}, {"quantity": "reaction energy", "definition": "The energy of the products apart less that of the reactants apart. It's negative where the step releases energy. The surface after was relaxed from this path's end, and may not be in its lowest form.", "eV": {"r²SCAN+rVV10": 0.25, "CCSD(T) on a cluster": 0.25, "HSE06-D3(BJ)": 0.21, "rev-vdW-DF2": 0.14, "RPBE": -0.37, "ωB97M-V on a cluster": 0.21}, "agreement": "The slab's 3 methods with dispersion agree on the sign, and span 0.11 eV, or 44% of r²SCAN+rVV10's value. RPBE, without dispersion, has the opposite sign to r²SCAN+rVV10.", "zero_point_term_to_add_eV": {"r²SCAN+rVV10": 0.04}}, {"quantity": "reaction energy before anything leaves", "definition": "The energy of the path's end less that of the reactants apart.", "eV": {"r²SCAN+rVV10": -0.33, "CCSD(T) on a cluster": -0.26, "HSE06-D3(BJ)": -0.3, "rev-vdW-DF2": -0.34, "RPBE": -0.22, "ωB97M-V on a cluster": -0.32}, "agreement": "The slab's 3 methods with dispersion agree on the sign, and span 0.04 eV, or 12% of r²SCAN+rVV10's value. RPBE, without dispersion, has the same sign as r²SCAN+rVV10.", "zero_point_term_to_add_eV": {"r²SCAN+rVV10": 0.08}}, {"quantity": "desorption energy of what leaves", "definition": "The energy of the products apart less that of the path's end. It includes the surface's relaxation afterwards, and no barrier to it was searched for.", "eV": {"r²SCAN+rVV10": 0.59, "CCSD(T) on a cluster": 0.51, "HSE06-D3(BJ)": 0.51, "rev-vdW-DF2": 0.47, "RPBE": -0.15, "ωB97M-V on a cluster": 0.53}, "agreement": "The slab's 3 methods with dispersion agree on the sign, and span 0.12 eV, or 20% of r²SCAN+rVV10's value. RPBE, without dispersion, has the opposite sign to r²SCAN+rVV10.", "zero_point_term_to_add_eV": {"r²SCAN+rVV10": -0.04}}], "rate_constants": {"about": "log₁₀ of rates in s⁻¹ over one saddle at one site, by harmonic transition-state theory. Each takes its method's energies, and r²SCAN+rVV10's quantum vibrations of the atoms that the zero-point terms cover, with those under 50 cm⁻¹ raised to that. The spread is that of the methods with dispersion. It isn't the whole error, since tunnelling, other paths, anharmonic motion and the other atoms' entropy are left out. None is given where a barrier is too low for the theory, or from a molecule that the method binds by under 3kT. They haven't been checked against measurements, and aren't rates of growth or etching.", "tables": [{"of": "From the gas over the saddle. It's for a free site and an ideal gas at 1 Torr, and holds while adsorbed molecules mostly desorb again. None is given where they would mostly fill the site.", "rates": [{"celsius": 25, "log10_per_second": {"r²SCAN+rVV10": -10.9, "CCSD(T) on a cluster": -16.2, "HSE06-D3(BJ)": -13.1, "rev-vdW-DF2": -11.1, "RPBE": -21.3, "ωB97M-V on a cluster": -13.8}, "spread_in_decades": 5.3}, {"celsius": 250, "log10_per_second": {"r²SCAN+rVV10": -5.6, "CCSD(T) on a cluster": -8.6, "HSE06-D3(BJ)": -6.9, "rev-vdW-DF2": -5.7, "RPBE": -11.6, "ωB97M-V on a cluster": -7.3}, "spread_in_decades": 3.0}, {"celsius": 600, "log10_per_second": {"r²SCAN+rVV10": -2.7, "CCSD(T) on a cluster": -4.5, "HSE06-D3(BJ)": -3.4, "rev-vdW-DF2": -2.7, "RPBE": -6.2, "ωB97M-V on a cluster": -3.7}, "spread_in_decades": 1.8}]}, {"of": "From the adsorbed complex over the saddle. The molecule can desorb instead, so this doesn't rank gases by how readily they react.", "rates": [{"celsius": 25, "log10_per_second": {"r²SCAN+rVV10": -6.2, "CCSD(T) on a cluster": -10.1, "HSE06-D3(BJ)": -7.2, "rev-vdW-DF2": -5.2, "RPBE": null, "ωB97M-V on a cluster": -7.9}, "spread_in_decades": 4.9}, {"celsius": 250, "log10_per_second": {"r²SCAN+rVV10": 1.1, "CCSD(T) on a cluster": -1.1, "HSE06-D3(BJ)": 0.5, "rev-vdW-DF2": 1.7, "RPBE": null, "ωB97M-V on a cluster": 0.1}, "spread_in_decades": 2.8}, {"celsius": 600, "log10_per_second": {"r²SCAN+rVV10": 4.9, "CCSD(T) on a cluster": null, "HSE06-D3(BJ)": null, "rev-vdW-DF2": null, "RPBE": null, "ωB97M-V on a cluster": null}}]}, {"of": "Backwards from the path's end over the saddle. The molecule can desorb instead, so this doesn't rank gases by how readily they react.", "rates": [{"celsius": 25, "log10_per_second": {"r²SCAN+rVV10": -5.5, "CCSD(T) on a cluster": -9.6, "HSE06-D3(BJ)": -7.1, "rev-vdW-DF2": -5.8, "RPBE": null, "ωB97M-V on a cluster": -8.2}, "spread_in_decades": 4.1}, {"celsius": 250, "log10_per_second": {"r²SCAN+rVV10": 1.8, "CCSD(T) on a cluster": -0.6, "HSE06-D3(BJ)": 0.8, "rev-vdW-DF2": 1.6, "RPBE": null, "ωB97M-V on a cluster": 0.2}, "spread_in_decades": 2.4}, {"celsius": 600, "log10_per_second": {"r²SCAN+rVV10": 5.6, "CCSD(T) on a cluster": 4.2, "HSE06-D3(BJ)": 5.1, "rev-vdW-DF2": 5.5, "RPBE": null, "ωB97M-V on a cluster": 4.7}, "spread_in_decades": 1.4}]}]}, "notes": ["A separate search over sites and conformers found no product of this equation alone that lies more than 0.05 eV below this path's."], "states": {"about": "All of these are r²SCAN+rVV10's, unless a key names another method. An atom's number is its place in the cell, and a bonded neighbour is any atom within about 1.3 times the sum of the covalent radii, which at a saddle can be a mere contact. Energies count from the surface before the step, with any arriving gas far away. An imaginary wavenumber is from DFT's curvature along a direction that the optimiser's model gave, so its size is roughly a lower limit. Stiff vibrations are the harmonic ones above 1300 cm⁻¹, of the atoms around the reacting bonds alone. A slab's gap and edges are those of the whole thin slab at its k-points, surface states and underside included, so they aren't the material's own. Where a molecule has no bound empty level, its LUMO is a state of its box. The dipole is the whole cell's, and is positive where its positive end is on top. Bader's charges are from VASP's smooth valence density, in basins that critic2 found, and in tests lay up to 0.23 e from those of our DFT code (about 6% of Si's, and 10% of H's). ", "in_order": [{"state": "the surface before the step", "is": "a minimum", "lengths_Å": {"Si85–O78": 1.59}, "bonded_neighbours_Å": {"O78": "Si85 1.59, Si66 1.61", "Si85": "F133 1.56, F134 1.57, F120 1.58, O78 1.59"}, "bader_charges_e": {"O78": -1.62, "Si85": 3.29}, "gap_eV": {"r²SCAN+rVV10": 6.56, "HSE06-D3(BJ)": 7.74}, "band_edges_from_the_vacuum_eV": {"r²SCAN+rVV10": {"highest_filled": -9.24, "lowest_empty": -2.67}, "HSE06-D3(BJ)": {"highest_filled": -10.19, "lowest_empty": -2.46}}, "dipole_e_Å": -0.73, "angles_deg": {"Si85–O78–Si66": 168}}, {"state": "the arriving gas", "is": "a molecule of H₂O", "lengths_Å": {"O136–H137": 0.96}, "stiff_vibrations_per_cm": [1629, 3778, 3882], "bonded_neighbours_Å": {"O136": "H137 0.96, H138 0.96", "H137": "O136 0.96"}, "bader_charges_e": {"O136": -1.25, "H137": 0.62}, "homo_lumo_gap_eV": {"r²SCAN+rVV10": 7.19, "HSE06-D3(BJ)": 7.95}}, {"state": "the adsorbed complex", "is": "a minimum off the path, the lowest that was found with the gas whole, which may lie at another site", "energy_eV": -0.35, "lengths_Å": {"O136–H137": 0.96, "O136–Si86": 2.75, "H137–F123": 1.98}, "stiff_vibrations_per_cm": [1628, 3758, 3863], "bonded_neighbours_Å": {"Si86": "F121 1.57, F127 1.58, O79 1.60, O71 1.63", "F123": "Si88 1.57", "O136": "H138 0.96, H137 0.96", "H137": "O136 0.96"}, "bader_charges_e": {"Si86": 3.28, "F123": -0.83, "O136": -1.28, "H137": 0.66, "sum over the atoms from the gas": 0.02}, "gap_eV": {"r²SCAN+rVV10": 5.77, "HSE06-D3(BJ)": 7.03}, "dipole_e_Å": -0.4}, {"state": "the path's start", "is": "a minimum", "energy_eV": -0.12, "lengths_Å": {"Si85–O136": 2.07, "O78–H137": 2.4, "O136–H137": 0.98, "Si85–O78": 1.64}}, {"state": "the saddle", "is": "a saddle", "energy_eV": 0.76, "lengths_Å": {"Si85–O136": 1.74, "O78–H137": 1.27, "O136–H137": 1.16, "Si85–O78": 1.89}, "angles_deg": {"H137–O136–Si85": 85, "O78–Si85–O136": 72, "O136–H137–O78": 124, "Si85–O78–H137": 76}, "imaginary_wavenumber_per_cm": 1076, "stiff_vibrations_per_cm": [2027, 3625], "bonded_neighbours_Å": {"O78": "Si66 1.61, Si85 1.89", "Si85": "F133 1.58, F134 1.60, F120 1.60, O136 1.74, O78 1.89", "O136": "H138 0.97, H137 1.16, Si85 1.74", "H137": "O136 1.16"}, "bader_charges_e": {"O78": -1.55, "Si85": 3.29, "O136": -1.44, "H137": 0.68}, "gap_eV": {"r²SCAN+rVV10": 6.46, "HSE06-D3(BJ)": 7.63}, "dipole_e_Å": -0.87}, {"state": "the path's end", "is": "a minimum", "energy_eV": -0.33, "lengths_Å": {"Si85–O136": 1.61, "O78–H137": 0.97, "O136–H137": 2.5, "Si85–O78": 2.96}, "stiff_vibrations_per_cm": [3634, 3752], "bonded_neighbours_Å": {"O78": "H137 0.97, Si66 1.61", "Si85": "F133 1.56, F134 1.57, F120 1.59, O136 1.61", "O136": "H138 0.97, Si85 1.61", "H137": "O78 0.97"}, "bader_charges_e": {"O78": -1.49, "Si85": 3.28, "O136": -1.48, "H137": 0.7}, "gap_eV": {"r²SCAN+rVV10": 6.33, "HSE06-D3(BJ)": 7.51}, "dipole_e_Å": -0.68}, {"state": "the surface after the step", "is": "a minimum", "lengths_Å": {"O78–H137": 0.97}, "stiff_vibrations_per_cm": [3609], "bonded_neighbours_Å": {"O78": "H137 0.97, Si66 1.60", "H137": "O78 0.97"}, "bader_charges_e": {"O78": -1.49, "H137": 0.69}, "gap_eV": {"r²SCAN+rVV10": 6.25, "HSE06-D3(BJ)": 7.43}, "band_edges_from_the_vacuum_eV": {"r²SCAN+rVV10": {"highest_filled": -8.91, "lowest_empty": -2.67}, "HSE06-D3(BJ)": {"highest_filled": -9.88, "lowest_empty": -2.45}}, "dipole_e_Å": -0.72}, {"state": "the leaving gas", "is": "a molecule of SiHOF₃", "lengths_Å": {"Si85–O136": 1.6}, "stiff_vibrations_per_cm": [3872], "bonded_neighbours_Å": {"Si85": "F133 1.56, F120 1.57, F134 1.57, O136 1.60", "O136": "H138 0.96, Si85 1.60"}, "bader_charges_e": {"Si85": 3.28, "O136": -1.45}, "homo_lumo_gap_eV": {"r²SCAN+rVV10": 8.55, "HSE06-D3(BJ)": 9.34}}]}, "structures": {"about": "Positions in Å of the reacting groups and the atoms that hold them, with the vacuum along +z. The minima and saddles are r²SCAN+rVV10's. The slab is periodic in its plane, so two bonded atoms may be printed a cell apart.", "the path's start": "Si66 -2.30 12.10 12.57; O78 -2.53 11.05 13.77; Si85 -2.90 10.88 15.35; F120 -4.49 10.93 15.57; F133 -2.48 12.34 15.85; F134 -2.15 10.08 16.48; O136 -3.22 8.94 14.70; H137 -3.84 9.05 13.95; H138 -3.63 8.35 15.34", "the saddle": "Si66 -2.34 12.05 12.57; O78 -2.66 10.99 13.74; Si85 -3.09 10.66 15.56; F120 -4.60 11.14 15.35; F133 -2.07 11.80 15.97; F134 -3.25 9.99 17.00; O136 -2.84 9.12 14.79; H137 -2.81 9.73 13.80; H138 -3.34 8.33 15.06", "the path's end": "Si66 -2.34 12.07 12.48; O78 -2.61 10.96 13.61; Si85 -3.42 10.15 16.34; F120 -4.69 10.88 15.73; F133 -2.25 11.19 16.44; F134 -3.82 9.72 17.80; O136 -3.05 8.87 15.44; H137 -3.22 10.25 13.37; H138 -3.30 7.99 15.77"}, "notes_on_the_results": {"doubts": ["Its highest filled level lies at its back."]}, "run_times": ["search for the lowest product with the learned potential PET-MAD and D3(BJ), 2 runs (135 to 138 atoms): 288 to 502 s each on 16 vCPUs (AMD EPYC).", "relaxations with the learned potential PET-MAD and D3(BJ) (135 atoms): 573 s on 8 vCPUs (AMD EPYC).", "search for the step's paths with the learned potential PET-MAD and D3(BJ) (138 atoms): 2,733 s on 16 vCPUs (AMD EPYC).", "starts for a second search with the learned potential PET-MAD and D3(BJ) (138 atoms): 442 s on 8 vCPUs (AMD EPYC).", "searches for saddles and their ends with a learned potential, and not DFT (138 atoms): 52 s on one shared H100.", "single points on a second search's paths with the learned potential PET-MAD and D3(BJ) (138 atoms): 255 s on 4 vCPUs (Intel Xeon).", "first guesses at the step's saddles with the learned potential PET-MAD and D3(BJ) (138 atoms): 417 s on 16 vCPUs (AMD EPYC).", "relaxations with a learned potential, and not DFT (132 atoms): 27 s on one shared H100.", "checks of the proposed structures with the learned potential PET-MAD and D3(BJ) (138 atoms): 54 s on 8 vCPUs (AMD EPYC).", "single points of a molecule or a capped cluster in HSE06-D3(BJ), ωB97M-V, r²SCAN+rVV10, in a triple-zeta basis, in PySCF, 7 runs (3 to 12 atoms): 12 to 97 s each on 8 vCPUs (AMD EPYC, Intel Xeon).", "CCSD(T) of a molecule or a capped cluster in a triple-zeta basis, with MP2 in a quadruple-zeta one, in PySCF, 4 runs (3 to 9 atoms): 6 to 52 s each on 8 vCPUs (AMD EPYC, Intel Xeon).", "CCSD(T) of a molecule or a capped cluster in a triple-zeta basis, with MP2 in a quadruple-zeta one, in PySCF, 3 runs (12 atoms): 168 to 249 s each on 16 vCPUs (AMD EPYC, Intel Xeon)."]}